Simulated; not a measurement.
{"formula": "Sr3In2GeSi", "space_group": "Imm2", "property": "relaxed structure and formation energy", "method": {"name": "r²SCAN", "program": "dft", "known_error": "On alloys and other crystals with few anions or none in our tests, it missed measured formation enthalpies by 0.05 eV per atom and volumes by 1.5% on average. Its competing phases and elements may have used any of our builds. Put on one zero, their energies agreed within 0.13 meV per atom in nine of ten, but about one magnetic run in fifty ended in another state."}, "notes": ["A learned potential took the relaxation's first steps, and DFT finished it. No distortion of lower symmetry was looked for, except any that an order of spins or orbitals brings, so the crystal may be unstable against one.", "The hull is built from a list of measured and predicted phases of these elements, in the same method. Most of those were relaxed by a learned potential and then loosely by DFT, which in a few left the potential's cell as it was.", "The states at the Fermi level are averaged over about 0.1 eV.", "A label such as Sr1 counts that element's sites, in the structure's order.", "Our list of phases has no other structure of this formula, so none was compared."], "values": {"formation_energy_eV_per_atom": -0.575, "energy_above_hull_meV_per_atom": 53, "cohesive_energy_eV_per_atom": 3.25, "band_gap_eV": 0.0, "states_at_fermi_level_per_eV_per_atom": 0.26, "unenhanced_sommerfeld_coefficient_mJ_per_K2_per_mol_of_atoms": 0.61, "density_g_per_cm3": 4.63, "volume_Å3_per_atom": 30.41, "magnetic_order": "none", "dimensions_of_bonding": 3, "is_polar": true, "nearest_neighbours_Å": {"In–Si": 2.66, "In–Ge": 2.7, "Sr–Ge": 3.3, "Sr–Si": 3.34, "Sr–In": 3.37}, "neighbours": {"Sr1": "1 Ge at 3.30 Å, 4 Si at 3.37 Å, 2 In at 3.37 Å and 4 Sr at 4.14 Å", "Sr2": "1 Si at 3.34 Å, 4 Ge at 3.36 Å, 2 In at 3.39 Å and 4 Sr at 4.14 Å", "Sr3": "8 In at 3.56 Å, 2 Si at 3.80 Å and 2 Ge at 3.86 Å", "In1": "2 Si at 2.66 Å, 1 In at 2.79 Å and 6 Sr (2 at 3.37 and 4 at 3.56 Å)", "In2": "2 Ge at 2.70 Å, 1 In at 2.79 Å and 6 Sr (2 at 3.39 and 4 at 3.56 Å)", "Ge": "2 In at 2.70 Å (108° apart) and 7 Sr (1 at 3.30, 4 at 3.36 and 2 at 3.86 Å)", "Si": "2 In at 2.66 Å (110° apart) and 7 Sr (1 at 3.34, 4 at 3.37 and 2 at 3.80 Å)"}, "lowest_mixture_of_other_formulas": [{"formula": "SrIn2", "space_group": "P6_3/mmc", "share_of_atoms": 0.429, "formation_energy_eV_per_atom": -0.621, "structure_is_from": "the Materials Project"}, {"formula": "SrGe", "space_group": "Cmcm", "share_of_atoms": 0.286, "formation_energy_eV_per_atom": -0.721, "structure_is_from": "the Materials Project"}, {"formula": "SrSi", "space_group": "Cmcm", "share_of_atoms": 0.286, "formation_energy_eV_per_atom": -0.547, "structure_is_from": "the Materials Project"}], "energy_above_that_mixture_meV_per_atom": 53}, "structure": {"cell": {"a": 4.36, "b": 4.882, "c": 19.999}, "sites": [["Sr", "2a", 0, 0, 0], ["Sr", "2a", 0, 0, 0.3731], ["Sr", "2b", 0, 0.5, 0.6856], ["In", "2b", 0, 0.5, 0.1162], ["In", "2b", 0, 0.5, 0.2556], ["Ge", "2a", 0, 0, 0.835], ["Si", "2a", 0, 0, 0.5399]], "relaxed_in": "r²SCAN", "before_relaxation": {"source": "a calculated one from the Open Quantum Materials Database", "space_group": "Imm2", "cell": {"a": 4.374, "b": 4.88, "c": 20.154}, "sites": [["Sr", "2a", 0, 0, 0], ["Sr", "2a", 0, 0, 0.3735], ["Sr", "2b", 0, 0.5, 0.6855], ["In", "2b", 0, 0.5, 0.1159], ["In", "2b", 0, 0.5, 0.2555], ["Ge", "2a", 0, 0, 0.8359], ["Si", "2a", 0, 0, 0.5391]]}}, "notes_on_the_results": {"notes": ["The formation energy is relative to fcc Sr (ferromagnetic in r²SCAN, unlike the real metal; the moments lower that metal by about 8 meV per Sr atom), tetragonal In, diamond Ge and diamond Si.", "No moments survive from a start with parallel spins.", "Its electrons could fill whole bands, but these overlap the next by at least 1.62 eV."]}, "run_times": {"relaxation_and_ground_state": ["The learned potential PET-MAD, first guess at the structure, which DFT may not use (7 atoms): 12 s on 4 vCPUs (AMD EPYC).", "r²SCAN single point, 4 runs (7 atoms): from 12 s (160 k-points, light settings) to 26 s (480 k-points) on 4 vCPUs (AMD EPYC), summing to 72 s.", "r²SCAN relaxation (7 atoms, 240 k-points, 6 steps): 13 s on 16 vCPUs (AMD EPYC).", "r²SCAN single point with band energies (7 atoms, 200 k-points, bands at 220 k-points): 10 s on 16 vCPUs (AMD EPYC).", "Together these used 12 vCPU-minutes."]}}